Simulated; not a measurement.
{"formula": "NbNi2B2", "space_group": "Cmc2_1", "property": "Bader charges", "method": {"name": "r²SCAN, with Bader's analysis of the density", "program": "our DFT code", "known_error": "In our tests on over 100 crystals, our DFT code's and VASP's mean charges of an element differed by 0.01 e in the median, and by about 0.3 e at most, in perchlorates, where our DFT code's match a calculation with all the electrons."}, "notes": ["Sites are numbered by element in the order of the structure's list, and are given only where an element's atoms differ by 0.05 e or more.", "A Bader charge is not an oxidation state: in a salt it's usually smaller, and in an alloy it also counts how the atoms share the space.", "Our own script averages the atoms' charges, and gives any maximum of the density on a bond between two like atoms of a non-metal or metalloid to those atoms.", "Electrons between the atoms, as in an electride, count as an atom's unless the density has a maximum there."], "caution": "The crystal's structure or ground state is in some doubt; see the notes after the results.", "values": {"mean_charges_e": {"Nb": 1.56, "Ni": -0.19, "B": -0.59}, "charges_of_unlike_sites_e": {"B1": -0.54, "B2": -0.64}, "mean_basin_volumes_Å3": {"Nb": 11.9, "Ni": 10.1, "B": 8.2}}, "structure": {"cell": {"a": 3.239, "b": 9.597, "c": 6.261}, "sites": [["Nb", "4a", 0, 0.0847, 0], ["Ni", "4a", 0, 0.1887, 0.3924], ["Ni", "4a", 0, 0.3813, 0.1516], ["B", "4a", 0, 0.2601, 0.699], ["B", "4a", 0, 0.4332, 0.8097]], "relaxed_in": "r²SCAN", "starting_structure": "a calculated one from the Alexandria database"}, "ground_state": {"method": "r²SCAN", "program": "our DFT code", "energy_above_hull_meV_per_atom": 29, "magnetic_order": "none"}, "notes_on_the_results": {"notes": ["The remaining notes are on the crystal's structure and ground state.", "Another structure of this formula, one from Alexandria in space group I4/mmm, lies 16 meV per atom below the crystal."]}, "run_times": {"this_property": ["Our DFT code, r²SCAN single point with Bader charges (10 atoms, 864 k-points): 1.8 min on 4 vCPUs (Intel Xeon)."]}}